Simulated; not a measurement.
{"formula": "Ca2AgGa5", "space_group": "Cmcm", "property": "Bader charges", "method": {"name": "r²SCAN, with Bader's analysis of the density", "program": "our DFT code", "known_error": "In our tests on over 100 crystals, our DFT code's and VASP's mean charges of an element differed by 0.01 e in the median, and by about 0.3 e at most, in perchlorates, where our DFT code's match a calculation with all the electrons."}, "notes": ["Sites are numbered by element in the order of the structure's list, and are given only where an element's atoms differ by 0.05 e or more.", "A Bader charge is not an oxidation state: in a salt it's usually smaller, and in an alloy it also counts how the atoms share the space.", "Our own script averages the atoms' charges, and gives any maximum of the density on a bond between two like atoms of a non-metal or metalloid to those atoms.", "Electrons between the atoms, as in an electride, count as an atom's unless the density has a maximum there."], "values": {"mean_charges_e": {"Ca": 1.38, "Ag": -0.93, "Ga": -0.37}, "charges_of_unlike_sites_e": {"Ca1": 1.41, "Ca2": 1.35, "Ga1": -0.18, "Ga2": -0.38, "Ga3": -0.45}, "mean_basin_volumes_Å3": {"Ca": 14.4, "Ag": 29.2, "Ga": 21.2}}, "structure": {"cell": {"a": 4.269, "b": 16.785, "c": 9.169}, "sites": [["Ca", "4a", 0, 0, 0], ["Ca", "4c", 0, 0.1981, 0.25], ["Ag", "4c", 0, 0.553, 0.25], ["Ga", "4c", 0, 0.4016, 0.25], ["Ga", "8f", 0, 0.1927, 0.6065], ["Ga", "8f", 0, 0.3531, 0.524]], "relaxed_in": "r²SCAN", "starting_structure": "a calculated one from the Alexandria database"}, "ground_state": {"method": "r²SCAN", "program": "our DFT code", "energy_above_hull_meV_per_atom": 51, "magnetic_order": "none"}, "run_times": {"this_property": ["Our DFT code, r²SCAN single point with Bader charges (16 atoms, 270 k-points): 23 s on 16 vCPUs (AMD EPYC)."]}}